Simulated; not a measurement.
{"formula": "YZrO3", "space_group": "C2", "property": "magnetic ground state among collinear orders", "method": {"name": "r²SCAN", "program": "dft", "known_error": "On insulators without a U in our tests, it told rightly whether a magnet has a net moment or is an antiferromagnet in 124 of 135, missed measured ordered moments by 0.4 μB on average, and gave an order to 9 of 22 that really have none. Its competing phases and elements may have used one too. Put on one zero, their energies agreed within 0.13 meV per atom in nine of ten, but about one magnetic run in fifty ended in another state."}, "caution": "Some of these results are doubtful; see the notes after them.", "structure": {"cell": {"a": 14.656, "b": 10.292, "c": 10.336, "beta": 134.8}, "sites": [["Y", "2a", 0, 0, 0], ["Y", "2a", 0, 0.4982, 0], ["Y", "4c", 0.0213, 0.2134, 0.7583], ["Y", "4c", 0.0207, 0.7142, 0.2826], ["Y", "4c", 0.2316, 0.9823, 0.461], ["Zr", "2b", 0, 0.4646, 0.5], ["Zr", "2b", 0, 0.968, 0.5], ["Zr", "4c", 0.2286, 0.4822, 0.9979], ["Zr", "4c", 0.2363, 0.7163, 0.7608], ["Zr", "4c", 0.2386, 0.215, 0.7173], ["O", "4c", 0.1135, 0.8464, 0.2172], ["O", "4c", 0.1161, 0.3515, 0.0067], ["O", "4c", 0.1187, 0.338, 0.4819], ["O", "4c", 0.1232, 0.1407, 0.2397], ["O", "4c", 0.1254, 0.5916, 0.5353], ["O", "4c", 0.1281, 0.6257, 0.9997], ["O", "4c", 0.1304, 0.086, 0.7255], ["O", "4c", 0.1304, 0.8399, 0.786], ["O", "4c", 0.1444, 0.5833, 0.2758], ["O", "4c", 0.1478, 0.8501, 0.5417], ["O", "4c", 0.1502, 0.0765, 0.0107], ["O", "4c", 0.1603, 0.3518, 0.7804]], "relaxed_in": "r²SCAN", "starting_structure": "a calculated one from the Alexandria database"}, "values": {"magnetic_order": "none", "kind_of_order_is_decided_in_this_method": true, "net_moment_μB_per_formula_unit": 0.0}, "ground_state": {"method": "r²SCAN", "program": "dft", "energy_above_hull_meV_per_atom": 87}, "notes_on_the_results": {"notes": ["Learned potentials relaxed some other structures of this formula and put them higher, and DFT didn't calculate them, so one may still be lower.", "No lower state came from starting with parallel or opposed spins. The first, coarse run had moments, which died in the relaxation.", "At its size, the gap in r²SCAN is typically 20 to 40% too narrow, by our tests, and can be under half the real one."]}}